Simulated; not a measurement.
{"formula": "Na2MnGaS4", "space_group": "I-4", "property": "relaxed structure and formation energy", "method": {"name": "r²SCAN", "program": "dft", "known_error": "On compounds other than oxides and halides in our tests, it missed measured formation enthalpies by 0.06 eV per atom and volumes by 1.6% on average. Its competing phases and elements may have used any of our builds. Put on one zero, their energies agreed within 0.13 meV per atom in nine of ten, but about one magnetic run in fifty ended in another state."}, "notes": ["A learned potential took the relaxation's first steps, and DFT finished it. No distortion of lower symmetry was looked for, except any that an order of spins or orbitals brings, so the crystal may be unstable against one.", "The hull is built from a list of measured and predicted phases of these elements, in the same method. Most of those were relaxed by a learned potential and then loosely by DFT, which in a few left the potential's cell as it was.", "In our tests the cohesive energies of 22 transition metals missed by 0.4 eV per atom on average, and a compound carries its elements' errors in proportion.", "A label such as Na1 counts that element's sites, in the structure's order.", "Our list of phases has no other structure of this formula, so none was compared.", "Its gap is called direct or indirect in the zone of the magnetic cell, which is twice as large as the crystal's primitive cell and folds its bands.", "r²SCAN can choose the wrong magnetic order, or give one to a crystal that really has none."], "caution": "Some of these results are doubtful; see the notes after them.", "structure": {"cell": {"a": 6.609, "c": 7.928}, "sites": [["Na", "2a", 0, 0, 0], ["Na", "2c", 0, 0.5, 0.25], ["Mn", "2b", 0, 0, 0.5], ["Ga", "2d", 0, 0.5, 0.75], ["S", "8g", 0.1834, 0.265, 0.6048]], "relaxed_in": "r²SCAN", "before_relaxation": {"source": "a calculated one from the Alexandria database", "space_group": "I-4", "cell": {"a": 6.629, "c": 8.058}, "sites": [["Na", "2a", 0, 0, 0], ["Na", "2c", 0, 0.5, 0.25], ["Mn", "2b", 0, 0, 0.5], ["Ga", "2d", 0, 0.5, 0.75], ["S", "8g", 0.1824, 0.2627, 0.6045]]}}, "values": {"formation_energy_eV_per_atom": -1.081, "energy_above_hull_meV_per_atom": 60, "cohesive_energy_eV_per_atom": 3.59, "band_gap_eV": 1.12, "gap_is_direct": false, "least_direct_gap_eV": 1.18, "density_g_per_cm3": 2.87, "volume_Å3_per_atom": 21.65, "magnetic_order": "antiferromagnetic", "kind_of_order_is_decided_in_this_method": true, "net_moment_μB_per_formula_unit": 0.0, "dimensions_of_bonding": 3, "is_polar": false, "nearest_neighbours_Å": {"Ga–S": 2.28, "Mn–S": 2.29, "Na–S": 2.74}, "neighbours": {"Na1": "4 S at 2.74 Å [NaS₄, with angles of 95 and 145°]", "Na2": "8 S (4 at 2.96 and 4 at 3.43 Å) [distorted NaS₈ triangular dodecahedron]", "Mn": "4 S at 2.29 Å [MnS₄, with angles of 98 and 137°]", "Ga": "4 S at 2.28 Å [GaS₄ tetrahedron, angles 105 to 119°]", "S": "1 Ga at 2.28 Å, 1 Mn at 2.29 Å (Ga–S–Mn 115°) and 3 Na (1 at 2.74, 1 at 2.96 and 1 at 3.43 Å)"}, "shortest_distances_of_other_pairs_Å": {"Na–Na": 3.85, "Na–Mn": 3.85, "Na–Ga": 3.85, "Mn–Ga": 3.85}, "lowest_mixture_of_other_formulas": [{"formula": "NaGaS2", "space_group": "I-42d", "share_of_atoms": 0.5, "formation_energy_eV_per_atom": -1.134, "structure_is_by_analogy": true}, {"formula": "NaMnS2", "space_group": "Pmn2_1", "share_of_atoms": 0.5, "formation_energy_eV_per_atom": -1.146, "structure_is_by_analogy": true}], "energy_above_that_mixture_meV_per_atom": 60}, "notes_on_the_results": {"notes": ["Through its 4 S, Na1 shares edges with 4 Na, and corners with 4 Mn and 4 Ga. Through its 8 S, Na2 shares edges with 4 Na, 4 Mn and 2 Ga, and corners with 8 Na and 4 Ga. Through its 4 S, Mn shares edges with 4 Na, and corners with 4 Na and 4 Ga. Through its 4 S, Ga shares edges with 2 Na, and corners with 8 Na and 4 Mn.", "The formation energy is relative to bcc Na, antiferromagnetic δ-Mn (lower in r²SCAN than its usual form), α-Ga and orthorhombic S₈.", "Without a U, the gap in r²SCAN of a compound with moments on an open d shell can be several times too narrow."]}, "run_times": {"relaxation_and_ground_state": ["The learned potential PET-OMat, first guess at the structure, which DFT may not use (8 atoms): 6 s on 4 vCPUs (AMD EPYC).", "r²SCAN single point, 5 runs (spin-polarised): from 13 s (8 atoms, 4×4×4 k-mesh, light settings) to 29 s (8 atoms, 6×6×6 k-mesh) on 4 vCPUs (Intel Xeon), summing to 96 s.", "r²SCAN single point, 2 runs (16 atoms, spin-polarised): 10 s (32 k-points, light settings) and 22 s (108 k-points) on 16 vCPUs.", "r²SCAN relaxation (8 atoms, 5×5×5 k-mesh, spin-polarised, 5 steps): 5 s on 16 vCPUs (AMD EPYC).", "r²SCAN single point with band energies, 3 runs (16 atoms, 108 k-points, spin-polarised): from 13 s (bands at 43 k-points) to 30 s (bands at 15 k-points) on 16 vCPUs, summing to 64 s.", "Together these used 34 vCPU-minutes."]}}